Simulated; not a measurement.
{"formula": "Y4CoCr3O12", "space_group": "P-1", "property": "magnetic ground state among collinear orders", "method": {"name": "r²SCAN+U (U = 2.3 eV on Co and 1 eV on Cr)", "program": "dft", "known_error": "On oxides and halides with a U in our tests, it told rightly whether a magnet has a net moment or is an antiferromagnet in 158 of 184, missed measured ordered moments by 0.3 μB on average, and gave an order to 10 of 11 that really have none. Its competing phases and elements may have used one too. Put on one zero, their energies agreed within 0.13 meV per atom in nine of ten, but about one magnetic run in fifty ended in another state."}, "notes": ["The moments are spins alone, and a site's is that within a sphere whose radius is about 0.4 of its atom's shortest bond.", "A label such as Cr1 counts that element's sites, in the structure's order.", "In our tests on oxides, the gap in r²SCAN with a U missed measured ones by 0.5 eV on average, and was about as often too wide as too narrow."], "caution": "Some of these results are doubtful; see the notes after them.", "structure": {"cell": {"a": 5.223, "b": 5.51, "c": 7.506, "alpha": 90.28, "beta": 90.11, "gamma": 90.1}, "sites": [["Y", "2i", 0.0164, 0.4309, 0.2478], ["Y", "2i", 0.4806, 0.9334, 0.2481], ["Co", "1a", 0, 0, 0], ["Cr", "1b", 0, 0, 0.5], ["Cr", "1e", 0.5, 0.5, 0], ["Cr", "1h", 0.5, 0.5, 0.5], ["O", "2i", 0.105, 0.9664, 0.7539], ["O", "2i", 0.1921, 0.7017, 0.0529], ["O", "2i", 0.1926, 0.6978, 0.4471], ["O", "2i", 0.3017, 0.197, 0.0531], ["O", "2i", 0.3065, 0.1976, 0.4462], ["O", "2i", 0.3969, 0.4658, 0.7505]], "relaxed_in": "r²SCAN+U (U = 2.3 eV on Co and 1 eV on Cr)", "starting_structure": "a guess, made by putting other elements into another crystal's structure, and relaxing or resizing it with learned potentials"}, "values": {"magnetic_order": "ferrimagnetic", "kind_of_order_is_decided_in_this_method": true, "net_moment_μB_per_formula_unit": 3.0, "magnetisation_T": 0.16, "site_moments_μB": {"Co": 0.09, "Cr1": 2.38, "Cr2": 2.37, "Cr3": -2.36}, "list_of_orders": [{"order": "the ground state's order (spins opposed in all of the Cr2–Cr3 pairs at 3.75 Å, all of the Cr1–Cr3 pairs at 3.80 Å and none of the Cr1–Cr1 pairs at 5.22 Å)", "energy_meV_per_magnetic_atom": -17.9}, {"order": "spins opposed in half of the Cr2–Cr3 pairs at 3.75 Å, all of the Cr1–Cr3 pairs at 3.80 Å and none of the Cr1–Cr1 pairs at 5.22 Å", "energy_meV_per_magnetic_atom": -9.6}, {"order": "spins opposed in none of the Cr2–Cr3 pairs at 3.75 Å, all of the Cr1–Cr3 pairs at 3.80 Å and none of the Cr1–Cr1 pairs at 5.22 Å", "energy_meV_per_magnetic_atom": -2.5}, {"order": "parallel spins", "energy_meV_per_magnetic_atom": 0}]}, "ground_state": {"method": "r²SCAN+U", "program": "dft", "energy_above_hull_meV_per_atom": 4}, "notes_on_the_results": {"notes": ["By their coarse meshes of k-points, the list's energies can be several meV off.", "Spins are opposed in all of the Cr2–Cr3 pairs at 3.75 Å and in all of the Cr1–Cr3 pairs at 3.80 Å. The pairs that O bridges at over 140° are Cr–O–Cr at 3.75 Å (146°) and 3.80 Å (146°), all opposed.", "This is the lowest state found from 27 collinear starts. The list's distances and energies, per Cr, are from rougher runs with fewer k-points, on the structure relaxed from parallel spins. With the two compared states relaxed and with the full k-points, this state lies 19.0 meV per Cr below parallel spins. The list leaves out further states, from −0.8 up.", "A run that starts from free atoms' orbitals, with high parallel spins, ends instead in another insulating state with moments of 3.0 μB. That lies 27 meV per atom above the lowest state that a search of the orbitals finds, with both on a starting guess that a learned potential had relaxed and DFT hadn't."]}}